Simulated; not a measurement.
{"title": "Cl• breaking the Si–Si back bond of (*Si)₂SiCl₂, on Si₀.₅Ge₀.₅(100)-(2×1), with one Cl on each dimer atom (after 1 Cl₂), at site 6", "sort": "a radical's attack on a back bond", "process": "chemical etching, by neutral molecules or atoms in a vacuum, with no ions, light or solvent", "equation": "(*Si)₂SiCl₂ + Cl(g) → (*Si)SiCl₃ + *Si•", "notation": "A star marks an atom that is bound to the rest of the solid, a dot a dangling bond, and (g) one molecule or atom in the gas.", "surface": "Si₀.₅Ge₀.₅(100)-(2×1), with one Cl on each dimer atom. The surface had already been through (*GeCl)(*Si)₂SiCl + Cl₂(g) → (*Si)₂SiCl₂ + *GeCl₂. Each earlier step gave the lowest such product that a search found, whatever its barrier.", "molecules": ["Cl, chlorine atom"], "series": [{"series": "A radical breaks one of a surface atom's bonds (the surface: Si₀.₅Ge₀.₅(100)-(2×1), with one Cl on each dimer atom; the site: 6; the bond: to *Si (a back bond); the atom's end groups: Cl₂; the atom's bonds to the solid: 2; the atom that the radical attacks: the reacting one; the earlier steps: 1 × Cl₂)", "what_changes": "the etchant", "here": "Cl"}, {"series": "A radical breaks one of a surface atom's bonds (the etchant: Cl; the atom's end groups: Cl₂; the atom's bonds to the solid: 2; the atom that the radical attacks: the reacting one; the earlier steps: 1 × Cl₂; the kind of bond: one to the solid)", "what_changes": "the surface and its site, and where an atom has unlike bonds the one that breaks", "here": "Si₀.₅Ge₀.₅(100)-(2×1), with one Cl on each dimer atom; site 6; (*Si)₂SiCl₂; bond to *Si (a back bond)"}, {"series": "A radical breaks one of a surface atom's bonds (the etchant: Cl; the surface: Si₀.₅Ge₀.₅(100)-(2×1), with one Cl on each dimer atom; the site: 6; the atom's end groups at first: Cl; the atom that the radical attacks: the reacting one; the kind of bond: one to the solid; the earlier steps' gas: Cl₂)", "what_changes": "the number of earlier steps on that atom, and where an atom has unlike bonds the one that breaks", "here": "1, (*Si)₂SiCl₂, bond to *Si (a back bond)"}, {"series": "A radical breaks one of a surface atom's bonds (the etchant: X; the surface: Si₀.₅Ge₀.₅(100)-(2×1), with one X on each dimer atom; the site: atom 55, (*Si)₂SiX₂; the bond: to *Si (a back bond); the atom's end groups: X₂; the atom's bonds to the solid: 2; the atom that the radical attacks: the reacting one; the earlier steps: 1 × X₂)", "what_changes": "the halogen X", "here": "Cl"}], "method": {"slab": "The slab was cut from the bulk crystal, with 7 atomic layers and an H-capped back. The lowest 2 layers and their H are held. For this record DFT relaxed all but the 32 held atoms of the slab's 82 (Ge₂₈Si₂₈H₁₆Cl₁₀), in a periodic cell of 11.07 by 11.07 Å at 90° (1.22 nm²) that is 27.5 Å high.", "dft": "Plane-wave PAW DFT, with a cutoff of 510 eV (around which the plane waves fade out), a 2×2 mesh of k-points shifted from Γ by 0.5 and 0.5 of a step, Gaussian smearing of 0.01 eV and a dipole correction. Each gas is one molecule in a box, at the same cutoff. Structures were converged on r²SCAN+rVV10's own forces, to 0.03 eV/Å unless a doubt says otherwise, by our optimiser, in which a learned potential only chooses the next point. Each energy is then a single point with a search for lower electronic states, magnetic ones included. The values in HSE06-D3(BJ), rev-vdW-DF2 and RPBE are such single points on r²SCAN+rVV10's structures, and not those methods' own minima or saddles. RPBE has no dispersion term, so can put a state that dispersion binds, as it does a large adsorbed molecule, far too high.", "search": "Paths were searched with the potential PET-MAD (PET-MAD-S 1.6, learned from r²SCAN without spin), with D3(BJ) added. From 2 choices of reacting atoms it relaxed 99 poses with the bonds half made, tried to climb from 5 of them to saddles, and drove the bonds from 10 other starts, and found 13 paths, repeats included. The lowest paths, if any, were then tried in DFT. A lower path, or another reaction altogether, may exist. Any barrier between the gas and the path's start wasn't searched for in DFT. Beside those counts, a second search from 23 new starts, with another learned potential, offered DFT one further path. Paths that begin after some other reaction were refused. The lowest product was also sought by a second search, from new starts. Products with no other broken bond were also sought from every side of the bond. Those searches gave DFT a path over a saddle, with its top at -1.04 eV from the reactants apart in r²SCAN+rVV10. In a further try DFT led the etchant to the bond along 5 open lines, which PET-MAD had helped to choose. On a line, one of the etchant's atoms was held near points 0.2 Å apart while the rest relaxed roughly, and was then let go. Saddles were sought freely from the humps of any line that ended as asked. Of 5 starts, 5 gave the step's new bonds with no other change, and none took the etchant to another atom or bond. On 1 line of the former, the saddle that was found led elsewhere. The path that is given came from that try. The adsorbed complex was relaxed from a minimum that this try or an earlier search had met.", "clusters": "A value “on a cluster” is the slab's in HSE06-D3(BJ), plus the named method's less HSE06-D3(BJ)'s on H12Cl3Ge3Si3, which is cut from each structure around the reacting atoms, with H on its 12 cut bonds. A gas is its own cluster. Those runs are the DFT code's, all-electron and scalar-relativistic, with the functionals in x2c-TZVPPall with added diffuse functions, and with no counterpoise correction. CCSD(T) is on restricted Hartree–Fock orbitals, with a frozen core and frozen natural orbitals, in x2c-TZVPPall, and MP2 adds the step to x2c-QZVPPall with diffuse functions, without extrapolating. Whatever the cluster leaves out, such as most of a molecule's binding by dispersion, stays the hybrid's. As a test of the cut, the change from r²SCAN+rVV10 to HSE06-D3(BJ) in the reaction energy differs by 0.06 eV between cluster and slab, or 3% of that value. The lowest product has a cluster of its own, around its reacting atoms and any other changed bonds, which is cut from the surface before the step too. No test of that cut is given.", "zero_point_terms": "They are harmonic, from the vibrations of 9 atoms at and around the reacting bonds, with all the others held.", "warnings": "The optimiser's points go through the program's interface for dynamics, which can warn of a trajectory's energy whenever the search jumps to an unrelated structure. A real change of electronic state at a given structure shows against its single point, and is then listed as a doubt."}, "known_errors": ["For five abstractions of H from silanes and germane by H or Br atoms in the gas, whose measured activation energies are 0.03 to 0.22 eV, r²SCAN+rVV10 and HSE06-D3(BJ) gave no barrier, and CCSD(T) on r²SCAN+rVV10's paths was 67% too low, so all missed our mark. The highest step of one atom's removal didn't predict the measured activation energies of eight whole etches of Si and SiO₂, and missed our mark. Three of those, all by halogens or their atoms, had a stage for which no path to a stable product was found, and the other five were off by 0.8 eV on average (about 80%).", "In a random 44 steps with a whole barrier, a harder search from another seed moved that by a mean 0.04 eV (3%), and lowered no highest saddle by over 0.05 eV, but in two it found only a barrier 0.3 or 0.5 eV (5 or 48%) higher. Of eight with a partial or stray path, it lowered one by 1.05 eV (75% of those barriers' mean). Of 11 with no barrier, it gave a saddle in one. ", "Energies are electronic ones, extrapolated to no smearing, with no zero-point, thermal or entropy terms and no spin–orbit coupling. They hold for this slab and coverage, and the slab's size wasn't varied for this case.", "A surface that earlier steps prepared may not be in its lowest form. "], "doubts": ["Semilocal DFT spreads an unpaired electron too widely, which usually lowers a radical's barriers, and can remove them.", "Spin–orbit coupling is left out. It lowers a free halogen atom more than a bound one, so energies from the gas are too low, slightly for Cl and most for I.", "The alloy is one random arrangement, with each layer half Ge and every dimer Si–Ge, whereas Ge gathers at a real face.", "Some of these results are doubtful; see the notes after them."], "reacting_bonds": {"mechanism_searched": "The radical binds to the reacting Si atom, and the bond parts. An attack on the bond's other atom is another step.", "site_and_mechanism": "directly", "bonds_to_form": ["Si55–Cl83"], "bonds_to_break": ["Si55–Si47"]}, "outcome": "No barrier was found along this path. DFT followed it to the reacted state. It starts 0.21 eV below the reactants apart, with the gas's nearest atom 3.5 Å from one of the surface's. The etchant was led in along one line, and was let go 2.5 Å from the atom at which it was aimed. From any point to a later one the energy rose by no more than 0.01 eV. The gas can also stay whole, as the adsorbed complex, and the barrier from that is unknown. A free etchant may well be drawn to another atom first.", "values": [{"quantity": "barrier from the path's start to its end", "definition": "No saddle was found, in r²SCAN+rVV10. The other methods didn't test that.", "eV": {"r²SCAN+rVV10": 0.0}}, {"quantity": "adsorption energy", "definition": "The energy of the adsorbed complex less that of the reactants apart. It's negative where the gas binds, before it reacts. Only places near the reacting sites were searched.", "eV": {"r²SCAN+rVV10": -0.43, "CCSD(T) on a cluster": -0.17, "HSE06-D3(BJ)": -0.31, "rev-vdW-DF2": -0.52, "RPBE": 0.14, "ωB97M-V on a cluster": -0.25}, "agreement": "The slab's 3 methods with dispersion agree on the sign, and span 0.21 eV, or 49% of r²SCAN+rVV10's value. RPBE, without dispersion, has the opposite sign to r²SCAN+rVV10.", "zero_point_term_to_add_eV": {"r²SCAN+rVV10": 0.02}}, {"quantity": "reaction energy", "definition": "The energy of the path's end less that of the reactants apart. It's negative where the step releases energy. The product is the minimum in which this path ends, and may not be the lowest.", "eV": {"r²SCAN+rVV10": -2.29, "CCSD(T) on a cluster": -2.09, "HSE06-D3(BJ)": -2.21, "rev-vdW-DF2": -2.09, "RPBE": -1.44, "ωB97M-V on a cluster": -2.23}, "agreement": "The slab's 3 methods with dispersion agree on the sign, and span 0.20 eV, or 9% of r²SCAN+rVV10's value. RPBE, without dispersion, has the same sign as r²SCAN+rVV10.", "zero_point_term_to_add_eV": {"r²SCAN+rVV10": 0.03}}, {"quantity": "reaction energy to the lowest product found", "definition": "The same equation's energy, to the lowest product of a separate search over sites and conformers, which a learned potential proposed and DFT relaxed. No path to that product was calculated. This case's series take this value. Its route or site: directly. In it Si48 is bonded to Si35, Si40 and Ge56; Si55 is bonded to Cl81, Cl83, Cl79 and Si47; Cl83 is bonded to Si55.", "eV": {"r²SCAN+rVV10": -2.51, "CCSD(T) on a cluster": -2.33, "HSE06-D3(BJ)": -2.45, "rev-vdW-DF2": -2.3, "RPBE": -1.69, "ωB97M-V on a cluster": -2.46}, "agreement": "The slab's 3 methods with dispersion agree on the sign, and span 0.21 eV, or 8% of r²SCAN+rVV10's value. RPBE, without dispersion, has the same sign as r²SCAN+rVV10."}], "notes": ["HSE06-D3(BJ)'s values, and those on a cluster that build on them, are less sure, since the program warned of the path's end (dispersion reference change)."], "states": {"about": "All of these are r²SCAN+rVV10's, unless a key names another method. An atom's number is its place in the cell, and a bonded neighbour is any atom within about 1.3 times the sum of the covalent radii, which at a saddle can be a mere contact. Energies count from the surface before the step, with any arriving gas far away. Bader's charges are left out where their basins were doubtful, and on a slab with covalent bonds between like atoms, where their signs can mislead. Löwdin's are on another scale, and are too positive by the electrons that their orbitals miss, as their mean shows. Atoms' moments are Hirshfeld's. A slab's gap and edges are those of the whole thin slab at its k-points, surface states and underside included, so they aren't the material's own. Those points omit Γ, so they can overstate even the slab's gap, and serve only to compare states. The dipole is the whole cell's, and is positive where its positive end is on top.", "in_order": [{"state": "the surface before the step", "is": "a minimum", "lengths_Å": {"Si55–Si47": 2.34}, "bonded_neighbours_Å": {"Si47": "Si55 2.34, Ge38 2.38, Ge50 2.40, Ge39 2.41", "Si55": "Cl79 2.04, Cl81 2.06, Si48 2.33, Si47 2.34"}, "loewdin_charges_e": {"Si47": 0.05, "Si55": 0.65, "mean of all atoms": 0.04}, "gap_eV": {"r²SCAN+rVV10": 1.43, "HSE06-D3(BJ)": 1.85}, "band_edges_from_the_vacuum_eV": {"r²SCAN+rVV10": {"highest_filled": -6.29, "lowest_empty": -4.86}, "HSE06-D3(BJ)": {"highest_filled": -6.57, "lowest_empty": -4.72}}, "dipole_e_Å": -0.9}, {"state": "the arriving gas", "is": "an atom of Cl", "bonded_neighbours_Å": {"Cl83": "none"}, "loewdin_charges_e": {"Cl83": 0.01, "mean of all atoms": 0.01}, "moments_muB": {"molecule": 1.0, "Cl83": 1.0}}, {"state": "the adsorbed complex", "is": "a minimum off the path, the lowest that was found with the gas whole, which may lie at another site", "energy_eV": -0.43, "lengths_Å": {"Cl83–Cl74": 2.62, "Cl83–Cl81": 3.09}, "bonded_neighbours_Å": {"Cl74": "Ge50 2.21", "Cl81": "Si55 2.07", "Cl83": "none"}, "loewdin_charges_e": {"Cl74": -0.06, "Cl81": -0.13, "Cl83": -0.23, "mean of all atoms": 0.04}, "moments_muB": {"cell": 1.0, "Cl83": 0.64, "Cl74": 0.26}, "gap_eV": {"r²SCAN+rVV10": 0.47, "HSE06-D3(BJ)": 1.1}, "dipole_e_Å": -0.99}, {"state": "the path's start", "is": "no minimum, but the outer end of the line along which the etchant was led", "energy_eV": -0.21, "lengths_Å": {"Si55–Cl83": 4.84, "Si55–Si47": 2.32}}, {"state": "the path's end", "is": "a minimum", "energy_eV": -2.29, "lengths_Å": {"Si55–Cl83": 2.05, "Si55–Si47": 3.89}, "bonded_neighbours_Å": {"Si47": "Ge39 2.36, Ge38 2.36, Ge50 2.37", "Si55": "Cl81 2.04, Cl79 2.05, Cl83 2.05, Si48 2.39", "Cl83": "Si55 2.05"}, "loewdin_charges_e": {"Si47": 0.11, "Si55": 0.88, "Cl83": -0.15, "mean of all atoms": 0.04}, "moments_muB": {"cell": -1.0, "Si47": -0.49}, "gap_eV": {"r²SCAN+rVV10": 0.95, "HSE06-D3(BJ)": 1.24}, "dipole_e_Å": -0.86}]}, "structures": {"about": "Positions in Å of the reacting groups and the atoms that hold them, with the vacuum along +z. The minima and saddles are r²SCAN+rVV10's. The slab is periodic in its plane, so two bonded atoms may be printed a cell apart.", "the path's start": "Ge38 11.18 8.31 12.46; Ge39 8.31 11.04 12.60; Si47 9.75 9.59 13.85; Si48 12.47 12.45 13.72; Ge50 8.85 7.78 15.14; Si55 11.09 11.10 15.01; Cl79 9.88 12.22 16.21; Cl81 12.32 10.18 16.39; Cl83 10.10 10.31 19.68", "the path's end": "Ge38 11.09 8.33 12.36; Ge39 8.33 11.06 12.54; Si47 9.76 9.66 13.79; Si48 12.50 12.46 14.07; Ge50 8.78 7.88 14.99; Si55 11.49 12.17 16.21; Cl79 11.23 14.17 16.58; Cl81 12.63 11.58 17.79; Cl83 9.61 11.37 16.41"}, "notes_on_the_results": {"doubts": ["The layer is crowded, with a Cl of the reacting atom 2.99 Å from another atom's, and the energies include that strain or its relief.", "The program warned of the electronic state or energy of the lowest product (changed spin).", "A lower electronic state turned up at the path's end, and was relaxed there. The path itself was followed in a higher one."]}, "run_times": ["search for the lowest product with the learned potential PET-MAD and D3(BJ), 2 runs (82 to 83 atoms): 206 to 224 s each on 16 vCPUs (AMD EPYC).", "r²SCAN+rVV10 relaxation, with the learned potential PET-MAD choosing the steps, 14 runs (80 to 83 atoms): 36 to 2,739 s each on 16 vCPUs (AMD EPYC, Intel Xeon).", "r²SCAN+rVV10 single point, with a search for lower electronic states, 19 runs (80 to 83 atoms): 76 to 969 s each on 16 vCPUs (AMD EPYC, Intel Xeon, Intel Xeon 6975P-C).", "r²SCAN+rVV10 relaxation of a molecule in the DFT code, with the learned potential PET-MAD choosing the steps, 2 runs (1 to 2 atoms): 10 to 75 s each on 8 vCPUs (AMD EPYC).", "r²SCAN+rVV10 single point of a molecule in the DFT code, with a search for lower electronic states, 2 runs (1 to 2 atoms): 13 to 127 s each on 8 vCPUs (AMD EPYC).", "relaxations with the learned potential PET-MAD and D3(BJ) (82 atoms): 122 s on 8 vCPUs (Intel Xeon).", "search for the step's paths with the learned potential PET-MAD and D3(BJ) (83 atoms): 1,055 s on 16 vCPUs (Intel Xeon).", "starts for a second search with the learned potential PET-MAD and D3(BJ) (83 atoms): 191 s on 8 vCPUs (Intel Xeon).", "searches for saddles and their ends with a learned potential, and not DFT (83 atoms): 150 s on one shared H100.", "single points on a second search's paths with the learned potential PET-MAD and D3(BJ) (83 atoms): 53 s on 4 vCPUs (AMD EPYC).", "r²SCAN+rVV10 search for saddles and their ends in the DFT code, with the learned potential PET-MAD choosing the steps (83 atoms): 7,161 s on 16 vCPUs (AMD EPYC).", "first guesses at the step's saddles with the learned potential PET-MAD and D3(BJ) (83 atoms): 150 s on 16 vCPUs (Intel Xeon).", "relaxations with a learned potential, and not DFT (83 atoms): 27 s on one shared H100.", "checks of the proposed structures with the learned potential PET-MAD and D3(BJ) (83 atoms): 29 s on 8 vCPUs (AMD EPYC).", "rev-vdW-DF2 single point, with a search for lower electronic states, 3 runs (82 to 83 atoms): 135 to 232 s each on 16 vCPUs (AMD EPYC, Intel Xeon).", "RPBE single point, with a search for lower electronic states, 3 runs (82 to 83 atoms): 97 to 187 s each on 16 vCPUs (AMD EPYC, Intel Xeon).", "HSE06-D3(BJ) single point, with a search for lower electronic states, 3 runs (82 to 83 atoms): 18 to 23 s each on one H100.", "rev-vdW-DF2 single point of a molecule in the DFT code, with a search for lower electronic states (1 atoms): 102 s on 8 vCPUs (AMD EPYC).", "RPBE single point of a molecule in the DFT code, with a search for lower electronic states (1 atoms): 35 s on 8 vCPUs (AMD EPYC).", "HSE06-D3(BJ) single point of a molecule in the DFT code, with a search for lower electronic states (1 atoms): 33 s on 8 vCPUs (AMD EPYC).", "rev-vdW-DF2 single points on 3 structures in the DFT code, with a search for lower electronic states (83 atoms): 694 s on 16 vCPUs (Intel Xeon).", "RPBE single points on 3 structures in the DFT code, with a search for lower electronic states (83 atoms): 1,173 s on 16 vCPUs (Intel Xeon).", "HSE06-D3(BJ) single points on 3 structures in the DFT code, with a search for lower electronic states (83 atoms): 55 s on one H100.", "r²SCAN+rVV10 force constants by finite differences in the DFT code, 7 runs (82 to 83 atoms): 663 to 4,481 s each on 16 vCPUs (AMD EPYC, AMD EPYC 9755, Intel Xeon).", "r²SCAN+rVV10 force constants by finite differences in the DFT code (1 atoms): 80 s on 8 vCPUs (AMD EPYC).", "search for open lines to the bond with the learned potential PET-MAD and D3(BJ) (83 atoms): 1,103 s on 16 vCPUs (AMD EPYC).", "r²SCAN+rVV10 search for a direct attack in the DFT code, with the learned potential PET-MAD choosing the steps, 5 runs (83 atoms): 3,423 to 12,157 s each on 16 vCPUs (AMD EPYC, Intel Xeon).", "search for an intact product with the learned potential PET-MAD and D3(BJ) (83 atoms): 358 s on 16 vCPUs (Intel Xeon).", "rev-vdW-DF2 single points on 2 structures in the DFT code, with a search for lower electronic states, 2 runs (83 atoms): 223 to 238 s each on 16 vCPUs (AMD EPYC).", "RPBE single points on 2 structures in the DFT code, with a search for lower electronic states, 2 runs (83 atoms): 178 to 279 s each on 16 vCPUs (AMD EPYC, Intel Xeon).", "HSE06-D3(BJ) single points on 2 structures in the DFT code, with a search for lower electronic states, 2 runs (83 atoms): 41 to 44 s each on one H100.", "single points of a molecule or a capped cluster in HSE06-D3(BJ), ωB97M-V, r²SCAN+rVV10, in a triple-zeta basis, in the DFT code, 6 runs (1 to 21 atoms): 4 to 574 s each on 8 vCPUs (AMD EPYC, AMD EPYC 9755, Intel Xeon, Intel Xeon Platinum 8488C).", "CCSD(T) of a molecule or a capped cluster in a triple-zeta basis, with MP2 in a quadruple-zeta one, in the DFT code, 4 runs (20 to 21 atoms): 93 to 2,069 s each on 32 vCPUs (AMD EPYC 9755, Intel Xeon, Intel Xeon 6975P-C).", "CCSD(T) of a molecule or a capped cluster in a triple-zeta basis, with MP2 in a quadruple-zeta one, in the DFT code (1 atoms): 3 s on 8 vCPUs (AMD EPYC).", "CCSD(T) of a molecule or a capped cluster in a triple-zeta basis, with MP2 in a quadruple-zeta one, in the DFT code (20 atoms): 202 s on 16 vCPUs (AMD EPYC 9755)."]}